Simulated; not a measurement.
{"formula": "FeNi3", "space_group": "Pm-3m", "property": "the elastic constants, and the bulk, shear and Young's moduli", "method": {"name": "small strains, starting from the crystal as relaxed in vdW-DF2", "program": "VASP 6.6.1", "run_in": "vdW-DF2", "as_run": ["VASP strained the relaxed crystal, in vdW-DF2."], "in_general": "The cell is strained slightly along each independent direction, its atoms are relaxed, and the elastic constants are read from the stresses, in the ground state's own method and magnetic order. The moduli are Hill's means for a dense polycrystal at 0 K. They say how a perfect crystal gives at first, and nothing of when it yields or breaks. Our DFT code, VASP or ABINIT gives the forces and stresses, and our own scripts fit the constants to them. Outside our DFT code they also relax the atoms, and they correct VASP's stress for its cutoff."}, "notes": ["VASP strained the relaxed crystal, in vdW-DF2."], "values": {"bulk_modulus_in_GPa": 157, "shear_modulus_in_GPa": 70, "Young's_modulus_in_GPa": 183}, "structure": {"cell": {"a": 3.634}, "sites": [["Fe", "1a", 0, 0, 0], ["Ni", "3c", 0, 0.5, 0.5]], "relaxed_in": "vdW-DF2", "starting_structure": "a measured one from the Crystallography Open Database"}, "notes_on_the_results": {"notes": ["Elastic constants in GPa (atoms relaxed under strains of about 2%): C₁₁ = 220, C₁₂ = 125, C₄₄ = 91.3.", "A polycrystal, by Hill's mean: bulk modulus 157 GPa, shear modulus 70.3 GPa, Young's modulus 183 GPa, Poisson's ratio 0.31."]}, "run_times": {"this_calculation": ["The learned potential PET-OMat, finite-difference Hessian to precondition DFT's relaxation, 3 runs (4 atoms): 1 s each on 4 vCPUs (AMD EPYC), summing to 3 s.", "VASP, vdW-DF2 relaxation in a fixed cell for the elastic constants, 3 runs (4 atoms, 20×20×20 k-mesh, spin-polarised, 1 step): 2.5 to 23 min each on 16 vCPUs, summing to 39 min.", "Together these used 11 vCPU-hours."]}}